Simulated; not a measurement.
{"formula": "MgO", "space_group": "Ibam", "property": "Bader charges", "method": {"name": "r²SCAN, with Bader's analysis of the density", "program": "our DFT code", "known_error": "In our tests on over 100 crystals, our DFT code's and VASP's mean charges of an element differed by 0.01 e in the median, and by about 0.3 e at most, in perchlorates, where our DFT code's match a calculation with all the electrons."}, "notes": ["A Bader charge is not an oxidation state: in a salt it's usually smaller, and in an alloy it also counts how the atoms share the space.", "Our own script averages the atoms' charges, and gives any maximum of the density on a bond between two like atoms of a non-metal or metalloid to those atoms.", "The remaining notes are on the crystal's structure and ground state.", "The gap in r²SCAN is typically 20 to 30% too narrow, by our tests."], "structure": {"cell": {"a": 6.121, "b": 14.406, "c": 4.159}, "sites": [["Mg", "8j", 0.1642, 0.1899, 0], ["Mg", "8j", 0.1662, 0.4293, 0], ["O", "8j", 0.1649, 0.8099, 0], ["O", "8j", 0.1703, 0.5706, 0]], "relaxed_in": "r²SCAN", "starting_structure": "a calculated one from the Alexandria database"}, "values": {"mean_charges_e": {"Mg": 1.74, "O": -1.74}, "mean_basin_volumes_Å3": {"Mg": 4.9, "O": 18.0}}, "ground_state": {"method": "r²SCAN", "program": "our DFT code", "energy_above_hull_meV_per_atom": 105, "magnetic_order": "none"}, "notes_on_the_results": {"notes": ["The remaining notes are on the crystal's structure and ground state.", "The crystal lies 105 meV per atom above another structure of this formula, a measured one (COD 9006768) in space group Fm-3m."]}, "run_times": {"this_property": ["Our DFT code, r²SCAN single point with Bader charges (16 atoms, 240 k-points): 17 s on 4 vCPUs (AMD EPYC)."]}}